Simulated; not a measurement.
{"formula": "Sr3Zr2O7", "space_group": "I4/mmm", "property": "surface energy and band edges", "of": {"face": "(1 1 0)", "termination": "half a plane of O, with Sr3Zr2O3 at 1.46 Å beneath it as cut"}, "method": {"name": "r²SCAN on a slab, with HSE06 for the band edges that are marked so", "program": "dft", "known_error": "In our tests on ten faces, ionisation energies were on average 0.4 eV off in HSE06 and 0.8 in r²SCAN, and up to 1.1 and 1.7 too low (MgO), and seven faces' affinities 0.3 and 0.4 eV off on average, and up to 0.9 and 1.2; the surface energy is untested."}, "notes": ["The cut leaves half of one plane on each side, and a face that ends in a whole plane can have very different values.", "The cut breaks 22.8 Sr–O (2.77 to 2.94 Å) and 6.5 Zr–O (2.07 Å) bonds per nm², for the two new faces together.", "The slab is bare and stoichiometric. A learned potential (PET-OMat) chose its cut and starting positions, from which r²SCAN relaxed it, with its middle held. A reconstruction may have been missed.", "The remaining notes are on the crystal's structure and ground state.", "The gap in r²SCAN is typically 20 to 30% too narrow, by our tests."], "caution": "Some of these results are doubtful; see the notes after them.", "structure": {"cell": {"a": 4.138, "c": 20.958}, "sites": [["Sr", "2a", 0, 0, 0], ["Sr", "4e", 0, 0, 0.1863], ["Zr", "4e", 0, 0, 0.3999], ["O", "2b", 0, 0, 0.5], ["O", "4e", 0, 0, 0.3007], ["O", "8g", 0, 0.5, 0.0982]], "relaxed_in": "r²SCAN", "starting_structure": "a calculated one from the Materials Project", "slab": {"atoms": 72, "thickness_A": 17.6, "surface_cell": {"a": 5.85, "b": 10.88, "gamma": 105.6}}}, "values": {"surface_energy_J_per_m2": null, "ionisation_energy_eV": 5.88, "electron_affinity_eV": 2.09, "ionisation_energy_hse06_eV": 6.53, "electron_affinity_hse06_eV": 1.79, "gap_at_face_eV": 3.79, "tensile_surface_stress_averaged_over_directions_N_per_m": 1.4, "outer_atoms_move_out_from_slab_middle_A": {"O": -0.55}}, "ground_state": {"method": "r²SCAN", "program": "dft", "energy_above_hull_meV_per_atom": 37, "magnetic_order": "none"}, "notes_on_the_results": {"notes": ["Relaxed in a learned potential, the crystal would itself distort in this face's cell. That may have lowered the surface energy by up to 0.15 J/m², so it isn't given as a value. The slab's free planes may have distorted too, so its other values are less sure.", "The remaining notes are on the crystal's structure and ground state.", "Another structure of this formula, one built by analogy in space group Ccce, lies 21 meV per atom below the crystal."]}, "run_times": {"this_property": ["The learned potential PET-OMat, first guess at the structure, which DFT may not use (12 atoms): 13 s on 4 vCPUs (Intel Xeon).", "The learned potential PET-OMat, screening and relaxations of candidate slabs, 4 runs (at most 128 atoms): from 90 s (1 face) to 12 min (14 faces) on 16 vCPUs (AMD EPYC), summing to 19 min.", "r²SCAN relaxation in a fixed cell, 4 runs (cell with vacuum): from 29 s (12 atoms, 16 k-points, 6 steps) to 98 s (48 atoms, 9 k-points, 5 steps) on 4 vCPUs, summing to 4.2 min.", "r²SCAN single point, 7 runs: from 8 s (12 atoms, 75 k-points) to 59 s (48 atoms, 8 k-points, cell with vacuum) on 4 vCPUs, summing to 3.0 min.", "r²SCAN single point with band energies, 2 runs: 3 s (12 atoms, 49 k-points, bands at 1 k-point) and 1.9 min (24 atoms, 25 k-points, bands at 34 k-points, cell with vacuum) on 4 vCPUs.", "HSE06 single point with band energies (12 atoms, 49 k-points, bands at 2 k-points): 10 s on 16 vCPUs (AMD EPYC).", "r²SCAN single point, 4 runs: from 7 s (12 atoms, 9 k-points, cell with vacuum) to 24 s (60 atoms, 3 k-points, cell with vacuum) on 4 vCPUs (AMD EPYC), summing to 61 s.", "r²SCAN single point, 9 runs: from 18 s (48 atoms, 9 k-points, cell with vacuum) to 9.5 min (120 atoms, 35 k-points, cell with vacuum) on 16 vCPUs (AMD EPYC), summing to 19 min.", "HSE06 single point, 3 runs (cell with vacuum): from 11 s (12 atoms, 9 k-points) to 1.7 min (48 atoms, 9 k-points) on 16 vCPUs (AMD EPYC), summing to 2.5 min.", "r²SCAN relaxation in a fixed cell, 2 runs (cell with vacuum): 49 s (72 atoms, 9 k-points, 8 steps) and 49 s (96 atoms, 4 k-points, 9 steps) on 16 vCPUs (AMD EPYC).", "r²SCAN single point with band energies, 2 runs (cell with vacuum): 77 s (96 atoms, 5 k-points, bands at 15 k-points) and 1.8 min (72 atoms, 8 k-points, bands at 18 k-points) on 16 vCPUs (AMD EPYC).", "Together these used 13 vCPU-hours.", "These runs were for 5 cuts of its faces together."]}}